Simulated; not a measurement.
{"formula": "Au3Sb2", "space_group": "P-3m1", "property": "relaxed structure and formation energy", "method": {"name": "r²SCAN", "program": "dft", "known_error": "On compounds other than oxides and halides in our tests, it missed measured formation enthalpies by 0.06 eV per atom and volumes by 1.6% on average. Its competing phases and elements may have used any of our builds. Put on one zero, their energies agreed within 0.13 meV per atom in nine of ten, but about one magnetic run in fifty ended in another state."}, "notes": ["A learned potential took the relaxation's first steps, and DFT finished it. No distortion of lower symmetry was looked for, except any that an order of spins or orbitals brings, so the crystal may be unstable against one.", "The values with spin–orbit coupling rest on a further run, with no atom moved. All the others leave it out.", "The hull is built from a list of measured and predicted phases of these elements, in the same method. Most of those were relaxed by a learned potential and then loosely by DFT, which in a few left the potential's cell as it was.", "In our tests the cohesive energies of 22 transition metals missed by 0.4 eV per atom on average, and a compound carries its elements' errors in proportion.", "The states at the Fermi level are averaged over about 0.1 eV.", "A label such as Au1 counts that element's sites, in the structure's order.", "The formation energy is relative to fcc Au and rhombohedral Sb."], "structure": {"cell": {"a": 3.978, "c": 8.296}, "sites": [["Au", "1a", 0, 0, 0], ["Au", "2d", "1/3", "2/3", 0.4], ["Sb", "2d", "1/3", "2/3", 0.7927]], "relaxed_in": "r²SCAN", "before_relaxation": {"source": "a calculated one from the Alexandria database", "space_group": "P-3m1", "cell": {"a": 4.061, "c": 8.232}, "sites": [["Au", "1a", 0, 0, 0], ["Au", "2d", "1/3", "2/3", 0.3987], ["Sb", "2d", "1/3", "2/3", 0.795]]}}, "values": {"formation_energy_eV_per_atom": 0.043, "energy_above_hull_meV_per_atom": 79, "cohesive_energy_eV_per_atom": 3.03, "band_gap_eV": 0.0, "states_at_fermi_level_per_eV_per_atom": 0.47, "unenhanced_sommerfeld_coefficient_mJ_per_K2_per_mol_of_atoms": 1.12, "density_g_per_cm3": 12.19, "volume_Å3_per_atom": 22.74, "magnetic_order": "none", "formation_energy_with_spin_orbit_eV_per_atom": 0.052, "band_gap_with_spin_orbit_eV": 0.0, "states_at_fermi_level_with_spin_orbit_per_eV_per_atom": 0.48, "dimensions_of_bonding": 3, "is_polar": false, "nearest_neighbours_Å": {"Au–Sb": 2.8}, "neighbours": {"Au1": "6 Sb at 2.87 Å [octahedron]", "Au2": "3 Sb at 2.80 Å and 3 Au at 2.83 Å", "Sb": "6 Au (3 at 2.80 and 3 at 2.87 Å)"}, "shortest_distances_of_other_pairs_Å": {"Sb–Sb": 3.98}, "lowest_mixture_of_other_formulas": [{"formula": "AuSb2", "space_group": "Pa-3", "share_of_atoms": 0.6, "formation_energy_eV_per_atom": -0.059, "structure_is_from": "the Materials Project"}, {"formula": "Au", "share_of_atoms": 0.4}], "energy_above_that_mixture_meV_per_atom": 79}, "notes_on_the_results": {"notes": ["Another structure of this formula, one from Alexandria in space group Ibam, lies 23 meV per atom below the crystal. That structure has a formation energy of 0.021 eV per atom and 22.5 Å³ per atom, and is listed with 10 atoms in its primitive cell. On its own mesh of k-points, that structure's gap is zero in r²SCAN.", "No lower state came from starting with parallel or opposed spins."]}, "run_times": {"relaxation_and_ground_state": ["The learned potential PET-MAD, first guess at the structure, which DFT may not use (5 atoms): 11 s on 4 vCPUs (AMD EPYC).", "r²SCAN single point, 11 runs: from 9 s (5 atoms, 108 k-points, spin-polarised) to 34 s (10 atoms, 225 k-points, spin-polarised, light settings) on 4 vCPUs, summing to 2.9 min.", "r²SCAN single point, 2 runs (10 atoms, 250 k-points, spin-polarised, light settings): 22 to 25 s each on 16 vCPUs (Intel Xeon).", "r²SCAN relaxation, 2 runs (5 atoms): 22 s (450 k-points, 4 steps) and 27 s (405 k-points, 6 steps) on 4 vCPUs (Intel Xeon).", "r²SCAN single point with band energies (5 atoms, 450 k-points, bands at 202 k-points): 28 s on 4 vCPUs (Intel Xeon).", "r²SCAN single point with density of states (5 atoms, 243 k-points, 1,944-point k-mesh for the density of states): 13 s on 4 vCPUs (Intel Xeon).", "r²SCAN+SOC single point with density of states (5 atoms, 243 k-points, 1,944-point k-mesh for the density of states): 21 s on 16 vCPUs (Intel Xeon).", "Together these used 36 vCPU-minutes."]}}